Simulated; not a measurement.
{"formula": "Ba5Ga2Sb", "space_group": "I4/mcm", "property": "Mössbauer parameters", "of": {"nucleus": "121Sb"}, "method": {"name": "r²SCAN", "program": "dft", "known_error": "In our tests its isomer shifts missed 16 measured ones by 0.5 mm/s on average, and its quadrupole couplings missed 83 measured ones of various elements, three of them Sb's, by 10% in the median."}, "notes": ["The parameters are for atoms at rest. Velocities are for the γ ray of 37.13 keV. The coupling is eQVzz, for the ground level's tabulated quadrupole moment Q of −543 mb (Stone, IAEA, INDC(NDS)-0833, 2021).", "The hyperfine field rests on the calculated magnetic order, leaves out its orbital and dipolar parts, and isn't given as a value. At Sb in Pd₂MnSb it was 15% too large (Phys. Rev. C 13, OSTI 7362589).", "The isomer shift is against InSb, from the density at the nucleus by a straight line that is fitted to the measured shifts of 16 sites. In our tests that line put InSb itself at +0.47 mm/s, and not at zero. How well it ranks similar crystals hasn't been tested.", "Spin–orbit coupling is left out, which can move the gradients at and beside Sb. In our tests it moved some heavy elements' by next to nothing, and Bi's in Bi₂Se₃ by over half.", "The gradients are those of the magnetic state, whose order, uneven filling of the orbitals or slight distortion can give a site a gradient or an asymmetry that the structure's symmetry forbids."], "caution": "The crystal's structure or ground state is in some doubt; see the notes after the results.", "structure": {"cell": {"a": 8.947, "c": 16.24}, "sites": [["Ba", "4c", 0, 0, 0], ["Ba", "16l", 0.1781, 0.6781, 0.1434], ["Ga", "8h", 0.3983, 0.8983, 0], ["Sb", "4a", 0, 0, 0.25]], "relaxed_in": "r²SCAN", "starting_structure": "a calculated one from the Alexandria database"}, "values": {"sites": {"Sb": {"isomer_shift_mm_per_s": 1.12, "quadrupole_coupling_mm_per_s": -2.46, "Vzz_1e21_V_per_m2": 5.6, "asymmetry": 0, "Vzz_axis": "along c", "contact_hyperfine_field_T": null}}}, "ground_state": {"method": "r²SCAN", "program": "dft", "energy_above_hull_meV_per_atom": 0, "magnetic_order": "ferromagnetic", "kind_of_order_is_decided_in_this_method": false}, "notes_on_the_results": {"notes": ["At Sb the calculation gives a contact hyperfine field of +4.7 T, counted as positive along the crystal's net spin moment.", "By Löwdin's projections, Sb's valence shell holds 1.55 s and 3.97 p electrons, of which the p orbital along the axis of Vzz holds 1.30 electrons, and the two across it 1.33 each on average. These counts move charge from anions to cations, so they compare only between sites with like neighbours, and to about 0.03 electron. In our tests an imbalance of under 0.2 electron followed the gradient poorly. In a few test crystals an s electron was worth about −19 mm/s of shift, and a p electron +1.", "The remaining notes are on the crystal's structure and ground state.", "The magnetic order is undecided, since the lowest states are too close to rank with confidence. DFT often gives a metal weak moments that the real one lacks, so this one's may not be real."]}, "run_times": {"this_property": ["r²SCAN single point with electric field gradients, 2 runs (16 atoms, spin-polarised): 45 s (147 k-points) and 78 s (288 k-points) on 16 vCPUs (AMD EPYC).", "r²SCAN single point (16 atoms, 147 k-points, spin-polarised): 51 s on 16 vCPUs (AMD EPYC).", "Together these used 46 vCPU-minutes."]}}